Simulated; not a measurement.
{"formula": "Ca2Co2GaC", "space_group": "Immm", "property": "orbital make-up of the electronic states", "method": {"name": "r²SCAN, with Löwdin's projections of the states", "program": "our DFT code", "known_error": "In our tests on 61 crystals, our DFT code and VASP agreed within 0.05 eV on a centre and 1 point on a share nine times in ten, but another choice of orbitals often changes a share by 10 to 60% of itself, and typically moves a centre by 0.1 eV, or by 0.3 for an early metal's d and 0.7 for a metal's p."}, "notes": ["Our DFT code projects the states on free atoms' orbitals, made orthogonal by Löwdin's method, and our own script averages over energy, so counts and shares are approximate.", "A shell's centre is the mean energy of the middle 80% of its filled states, over all its element's atoms, and its marks are the means around their 10% and 90% points. Its count includes its share of the bonds, so a formally empty shell has one too.", "Energies are from the Fermi level, and states are counted down to −12 eV, or −17 for Ga 4s, Ga 4p and C 2p. A shell may have gaps between its marks, so its centre is a mean and needn't be a level. Weight in a distant band can pull a mark far out, and the centre too.", "Densities of states are of both spins, and are converged to about 5%, except beside narrow peaks and in dips. Those at the Fermi level are averaged over about 0.1 eV, so beside a steep edge they take in its tail.", "The rest of the states lies in shells that aren't named, such as most elements' outer s, or in no orbital, as between the atoms. Most metals' empty p shells aren't projected on, so their neighbours' counts and shares take in part of that weight.", "The empty d shell of Ca is projected on for the shares, and not for the counts.", "The d shell of Ca is wide enough to take in part of the neighbours' states, so its weight at the Fermi level can be too high.", "The remaining notes are on the crystal's structure and ground state.", "r²SCAN puts the magnetic metals Cr, Fe and Co too low in energy beside many of their compounds, so one that has been made can seem unstable, most of all where that element is among its competing phases.", "r²SCAN can give a metal moments that are too large, or that the real one lacks, and can choose the wrong order."], "values": {"filled_shells": {"Co 3d": {"electrons_per_atom": 7.9, "centre_eV": -1.93, "lower_mark_eV": -3.9, "upper_mark_eV": -0.7}, "Ga 4s": {"electrons_per_atom": 1.5, "centre_eV": -6.61, "lower_mark_eV": -7.5, "upper_mark_eV": -3.0}, "Ga 4p": {"electrons_per_atom": 2.8, "centre_eV": -2.28, "lower_mark_eV": -4.0, "upper_mark_eV": -0.7}, "C 2p": {"electrons_per_atom": 3.7, "centre_eV": -3.12, "lower_mark_eV": -4.5, "upper_mark_eV": -0.8}}, "states_at_the_fermi_level_per_eV_per_atom": 0.44, "mean_states_per_eV_per_atom_in_ranges_from_the_fermi_level": {"−1.5 to 0 eV": 0.96, "−0.3 to 0 eV": 0.43, "0 to 0.3 eV": 0.51, "0 to 1.5 eV": 0.47}, "shares_at_the_fermi_level_percent": {"Co 3d": 49, "Ga 4p": 17, "Ca 3d": 12, "C 2p": 10, "Ga 4s": 1, "the rest": 12}, "states_at_the_fermi_level_per_eV_per_atom_of_its_element": {"Ca 3d": 0.15, "Co 3d": 0.64, "Ga 4s": 0.026, "Ga 4p": 0.44, "C 2p": 0.25}}, "structure": {"cell": {"a": 4.027, "b": 6.035, "c": 8.794}, "sites": [["Ca", "4i", 0, 0, 0.3125], ["Co", "4g", 0, 0.2072, 0], ["Ga", "2b", 0, 0.5, 0.5], ["C", "2d", 0.5, 0, 0.5]], "relaxed_in": "r²SCAN", "starting_structure": "a calculated one, made by putting other elements into a structure from the Materials Project or the Crystallography Open Database and relaxing it with the learned potential PET-OMat"}, "ground_state": {"method": "r²SCAN", "program": "our DFT code", "energy_above_hull_meV_per_atom": 60, "magnetic_order": "antiferromagnetic"}, "notes_on_the_results": {"notes": ["Within 1.5 eV of the Fermi level the density of states, per eV and atom and averaged over about 0.1 eV, is highest (1.60) at the lower end of that range. Within 1.5 eV of the Fermi level it is lowest (0.17) at +0.40 eV."]}, "run_times": {"this_property": ["Our DFT code, r²SCAN single point with density of states, 2 runs (12 atoms, 294 k-points, 1,690-point k-mesh for the density of states, spin-polarised): 1.9 min each on 16 vCPUs (AMD EPYC).", "Of these, the runs added for the analysis of the shells (methods run: r²SCAN) used 31 vCPU-minutes.", "Of these, the runs added for the analysis of the Fermi level (methods run: r²SCAN) used 31 vCPU-minutes.", "A calculation may also rest on runs that weren't added for it."]}}